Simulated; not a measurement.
{"formula": "PtCuSi", "space_group": "Pnma", "property": "electric field gradients and quadrupole couplings", "method": {"name": "r²SCAN", "program": "dft", "known_error": "These runs use's own PAW data, which differ from the ground state's."}, "notes": ["The gradients are for atoms at rest. Vzz is the tensor's principal value of largest size. A coupling is the size of eQVzz/h, for the isotope's tabulated quadrupole moment Q (Stone, IAEA, INDC(NDS)-0833, 2021).", "Spin–orbit coupling is left out, which can move the gradients at and beside Pt. In our tests it moved some heavy elements' by next to nothing, and Bi's in Bi₂Se₃ by over half.", "We haven't compared a gradient at Pt with measurement, so the known error doesn't cover it."], "caution": "Some of these results are doubtful; see the notes after them.", "values": {"sites": {"Pt": {"Vzz_1e21_V_per_m2": -7.08, "asymmetry": 0.49, "Vzz_axis": "at 22° to its shortest bond (to Si)"}, "Cu": {"Vzz_1e21_V_per_m2": -3.22, "asymmetry": 0.52, "isotope": "63Cu", "quadrupole_coupling_size_MHz": 17.1, "highest_NQR_line_MHz": 8.93}, "Si": {"Vzz_1e21_V_per_m2": 5.07, "asymmetry": 0.47}}}, "structure": {"cell": {"a": 6.294, "b": 3.941, "c": 6.946}, "sites": [["Pt", "4c", 0.1577, 0.25, 0.0131], ["Cu", "4c", 0.0653, 0.25, 0.6184], ["Si", "4c", 0.2945, 0.25, 0.3289]], "relaxed_in": "r²SCAN", "starting_structure": "a calculated one from the Alexandria database"}, "ground_state": {"method": "r²SCAN", "program": "dft", "energy_above_hull_meV_per_atom": 70, "magnetic_order": "none"}, "notes_on_the_results": {"notes": ["At Pt, a coarser mesh of k-points changes the gradient by 7%.", "By Löwdin's projections in the DFT code, Pt's d orbitals hold 9.00 electrons, and dxy + dx²−y² − (dxz + dyz)/2 − dz² is −0.02, with z along the axis of Vzz. These counts move charge from anions to cations, so they compare only between sites with like neighbours, and to about 0.03 electron. A positive imbalance makes Vzz more positive, but uneven p orbitals, which aren't counted, often outweigh it.", "The gradient at Pt is what is left of large parts that cancel.", "At Cu and Si, a coarser mesh of k-points may change the gradient by up to a quarter, or by 0.04 × 10²¹ V/m² where it is small."]}, "run_times": {"this_property": ["r²SCAN single point with electric field gradients (12 atoms, 1,120 k-points): 42 s on 4 vCPUs (Intel Xeon).", "r²SCAN single point with electric field gradients on a coarser k-mesh as a check (12 atoms, 540 k-points): 29 s on 4 vCPUs (Intel Xeon).", "r²SCAN single point (12 atoms, 540 k-points): 25 s on 16 vCPUs (Intel Xeon).", "Together these used 11 vCPU-minutes."]}}